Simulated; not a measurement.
{"formula": "K2Bi2SnS6", "space_group": "C2/m", "property": "refractive index and optical absorption", "method": {"name": "r²SCAN with spin–orbit coupling, by independent particles, with the shift that would give HSE06's gap without the coupling, and without excitons, local fields or phonons", "program": "dft", "known_error": "In our tests it missed 15 measured gaps of compounds of Tl, Pb or Bi by 0.4 eV on average, mostly too low, and eight refractive indices were 4% too high."}, "notes": ["Each transition is smeared by 0.1 eV, which limits how well an onset is placed.", "The remaining notes are on the crystal's structure and ground state.", "With spin–orbit coupling a gap in r²SCAN+rVV10 is usually too narrow, so it needn't be nearer the real one than the gap without."], "caution": "Some of these results are doubtful; see the notes after them.", "values": {"refractive_index_at_long_wavelengths": 2.68, "electronic_permittivity": 7.19, "refractive_index_at_589_nm": 3.12, "refractive_index_at_589_nm_by_polarisation": {"perpendicular to the ab plane": 2.71, "along b": 3.3, "along a": 3.31}, "birefringence_at_long_wavelengths": 0.346, "birefringence_at_589_nm": 0.604, "abbe_number": null, "onset_of_direct_absorption_at_1_per_μm_eV": 2.19, "onset_above_band_gap_eV": 0.37, "onset_of_direct_absorption_at_10_per_μm_eV": 2.66, "direct_absorption_at_589_nm_per_μm": 0.17, "efficiency_of_an_ideal_solar_cell_0.5_μm_thick_by_direct_absorption_percent": 15.6}, "structure": {"cell": {"a": 6.916, "b": 11.818, "c": 7.842, "beta": 107.89}, "sites": [["K", "4g", 0, 0.1747, 0], ["Bi", "4h", 0, 0.3318, 0.5], ["Sn", "2c", 0, 0, 0.5], ["S", "4i", 0.2287, 0, 0.299], ["S", "8j", 0.2257, 0.1547, 0.7033]], "relaxed_in": "r²SCAN+rVV10", "starting_structure": "a calculated one from the Alexandria database"}, "ground_state": {"method": "r²SCAN+rVV10", "program": "dft", "energy_above_hull_meV_per_atom": 14, "magnetic_order": "none"}, "notes_on_the_results": {"notes": ["Every transition is moved up by 0.45 eV, which without the coupling would make the least direct gap 2.32 eV, as in HSE06. The coupling narrows r²SCAN's least direct gap by 0.38 eV, to 1.49 eV, which the shift makes 1.94 eV. It narrows r²SCAN's band gap by 0.14 eV, and the same change turns the 1.97 eV in HSE06 into 1.83 eV.", "Some polarisation reaches 1 per μm at 2.17 eV, and at 2.29 eV all of them do, a spread of 0.12 eV. The first polarisation lies along b and the last perpendicular to the ab plane, 90° apart.", "Up to 9 eV, the mean ε₂, smoothed by 0.1 eV, has peaks of 7.6 at 3.1 eV, 9.5 at 3.9 eV and 11 at 5.0 eV.", "Light of 589 nm lies above the direct gap, so the index there is the real part of a complex one, which we haven't tested and which can change fast with the wavelength. The mean index rises by 0.3754 from 656 to 486 nm, for an Abbe number of 5.7, which doesn't count, since the crystal absorbs at or near those wavelengths.", "Sunlight (AM1.5G) offers 18.9 mA/cm² above the band gap of 1.83 eV, of which a film 500 nm thick on a mirror, with no reflection at its front, absorbs 11.2 by direct transitions. With only the radiative loss of a perfect absorber with that gap, a film's efficiency would be 15.6%.", "Without the coupling, by the same functional and shift, absorption would reach 1 per μm at 2.42 eV, which is 0.45 eV above its band gap of 1.97 eV; the spread between polarisations would be 0.50 eV; the index at 589 nm would be 2.84; a film's efficiency would be 10.7%.", "HSE06's own gap with the coupling is 1.69 eV, where this spectrum takes 1.83.", "The remaining notes are on the crystal's structure and ground state.", "Spin–orbit coupling narrows the gap in r²SCAN+rVV10 little, if at all. In our tests on such compounds of Pb, Bi or Po, that gap was typically 20 to 30% narrower than HSE06's, which may itself be too wide."]}, "run_times": {"this_property": ["r²SCAN single point, 2 runs (11 atoms): 9 s (32 k-points) and 21 s (160 k-points) on 4 vCPUs (Intel Xeon).", "r²SCAN single point with band energies (11 atoms, 32 k-points, bands at 77 k-points): 10 s on 16 vCPUs (AMD EPYC).", "r²SCAN single point with band energies, 2 runs (11 atoms, 32 k-points): 10 s (bands at 17 k-points) and 13 s (bands at 36 k-points) on 4 vCPUs.", "HSE06 single point with band energies (11 atoms, 48 k-points, bands at 5 k-points): 38 s on 16 vCPUs (Intel Xeon).", "r²SCAN+SOC single point with band energies (11 atoms, 32 k-points, with a search for the band edges over many further k-points): 12 s on 16 vCPUs (AMD EPYC).", "r²SCAN+SOC single point with independent-particle optics (11 atoms, 45 k-points, 1,215-point k-mesh for the optics, 208 bands): 6.4 min on 16 vCPUs (AMD EPYC).", "r²SCAN single point with independent-particle optics (11 atoms, 45 k-points, 1,215-point k-mesh for the optics, 104 bands): 48 s on 16 vCPUs (AMD EPYC).", "r²SCAN single point with independent-particle optics (11 atoms, 63 k-points, 104 bands, k·p interpolation between the k-points): 34 s on 4 vCPUs (Intel Xeon).", "Together these used 2.3 vCPU-hours."]}}